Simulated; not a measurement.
{"material": "amorphous SiO₂/largely crystalline HfO₂ with an oxide layer of 75% Lu and 25% Be", "family": "dipole layers between amorphous silica and largely crystalline hafnia", "design": {"dopant": "Lu", "codopant": "Be", "share": 25}, "added_cations_1e14_per_cm2": {"Be": 1.81, "Lu": 5.44}, "method": "Learned potentials made this structure. NEP89 quenched the two films, and PET-MAD relaxed them, and then, with every mass set to 25 u, melted the middle of the stack at 5000 K, held it at 3200 K for 4.5 ps, cooled it to 1400 K in 9 ps and then to 100 K, and relaxed it. r²SCAN at 500 eV (PAW, Γ point, dipole correction) then relaxed it for up to 12 steps, towards 0.12 eV/Å. Atoms tagged 0 stayed where the potentials put them, and those tagged 2 moved as one body. The undoped stacks' and crystalline oxides' values were calculated beforehand in the DFT code, with the same PAW files. A threshold shift is the vacuum step of a blank, which is the same stack with a layer of HfO₂, less this stack's.", "check_against_measurements": "This method missed its check: for six elements, differences between mean shifts were 0.32 V off, where 0.25 was allowed and predicting no change gives 0.44. That supports a large change's direction, and not its size. The other quantities are unchecked. No measured shift was compared for Be. No measured shift was compared for Lu.", "limits": "There is no silicon channel, gate metal or fixed charge, and the layer was put at the interface by hand. The potentials have no explicit long-range electrostatics. PET-MAD's energies favour large dipoles more than r²SCAN's do, so it probably exaggerates differences between layers. The slab's free faces can set its gap. The melt's height is fixed by an assumed volume for each oxide, which the added thickness mostly repeats.", "note": "This is one small glass. Its step scatters from glass to glass by 0.6 to 1.2 V, depending on the layer, so only the mean of many is a prediction. A state's shares are as the DFT code divides it among the atoms, and another division would give other shares.", "zero_of_the_shifts": "The blank only adds HfO₂ to HfO₂, which should shift nothing, yet its vacuum step lies 0.26 ± 0.05 V from that of the stack with no layer, for an unknown cause. So the zero of these shifts is unsure by about that much, and those from the blank were mostly more negative than the measured ones. This layer's mean shift is negative from the blank and positive from the stack with no layer, so the calculation doesn't show which way it moves a threshold.", "threshold_shift_of_all_cells_V": {"mean": -0.246, "standard_error": 0.077, "cells": 128, "mean_from_the_stack_with_no_layer": 0.019}, "r2SCAN": {"vacuum_step_hafnia_less_silica_eV": -2.154, "slab_gap_eV": 3.251, "highest_filled_state_shares": {"Si": 0.01, "O": 0.85, "Hf": 0.0, "Lu": 0.11, "Be": 0.02}, "lowest_empty_state_shares": {"Si": 0.0, "O": 0.42, "Hf": 0.58, "Lu": 0.0, "Be": 0.0}, "threshold_shift_V": 0.371, "largest_force_left_eV_per_angstrom": 0.087, "dopants": {"Be": {"effective_coordination_number": 3.31, "oxygen_bond_angstrom": 1.609, "share_of_its_oxygens_on_Si": 0.43, "share_of_its_oxygens_on_Hf": 0.29}, "Lu": {"effective_coordination_number": 5.72, "oxygen_bond_angstrom": 2.211, "share_of_its_oxygens_on_Si": 0.56, "share_of_its_oxygens_on_Hf": 0.52}}, "Si_O_Si_bridges": 39, "oxygens_on_one_Si": 18, "O_O_bonds": 0}, "structure_from_the_learned_potentials": {"cell_angstrom": [10.5, 10.5, 29.0], "elements": "Si Si Si O O Si O Si O O O O O Si O Si O Si O O O Si O O Si O O O O O Si Si Si O Si Si O Si O O O O Si O Si O O O O O Si Si O O O Si Si O O O Si O O Si O O O O O O O O O O Hf O Hf Hf Hf O O Hf O O O O O O Hf Hf O Hf Hf O O Hf Hf O O Hf Hf Hf O O O Hf O Hf O Hf Hf O O O O O Hf O O Hf O O O O O O O O O O Hf O O O O O Hf O O Hf O O O Hf O O Lu O Lu O O O Lu Lu O O Be Lu Be Lu O O O", "tags": "0111111110000101010111011111001000110011111001111100000000010000100101112111222211211221122121221212212121112212111211221111212112112221212222211111111111111111111", "positions_angstrom": [[6.223, 4.49, 6.787], [6.218, 4.234, 9.912], [8.554, 2.701, 10.99], [2.219, 6.795, 11.199], [6.468, 0.604, 17.816], [9.814, 7.569, 12.942], [0.738, 5.203, 9.562], [1.828, 9.498, 13.954], [0.522, 8.626, 13.381], [4.187, 0.811, 6.136], [7.568, 8.087, 6.238], [6.368, 3.982, 8.314], [7.666, 4.291, 6.039], [10.082, 2.36, 19.1], [9.73, 7.758, 7.719], [4.679, 3.47, 12.265], [4.166, 2.169, 8.33], [6.115, 3.725, 14.799], [9.373, 4.705, 7.973], [6.791, 9.663, 11.117], [3.387, 2.513, 12.448], [0.475, 3.099, 12.528], [4.89, 8.663, 6.591], [8.58, 2.896, 19.598], [7.007, 9.235, 12.711], [5.84, 5.767, 10.102], [4.659, 7.967, 10.88], [7.258, 2.659, 15.339], [3.679, 10.112, 8.43], [10.27, 10.38, 7.446], [7.377, 10.405, 9.797], [9.988, 9.17, 8.46], [6.169, 7.696, 7.047], [6.127, 0.39, 8.612], [5.211, 7.16, 9.574], [0.916, 5.856, 11.05], [9.416, 6.224, 5.689], [9.2, 7.764, 6.184], [9.867, 2.999, 10.145], [10.173, 6.8, 11.542], [7.231, 0.057, 13.636], [3.137, 8.529, 14.231], [2.698, 1.213, 11.811], [8.571, 9.499, 9.137], [10.389, 3.931, 8.986], [3.882, 7.087, 8.658], [7.932, 1.32, 10.453], [7.592, 3.958, 10.749], [2.454, 10.355, 12.661], [6.971, 5.014, 14.22], [9.216, 4.729, 6.343], [3.746, 9.859, 6.81], [6.428, 7.874, 8.67], [5.076, 3.48, 6.181], [2.205, 9.547, 6.269], [0.645, 10.102, 6.113], [0.906, 2.618, 6.444], [0.977, 9.071, 9.08], [0.717, 1.18, 5.641], [5.225, 3.204, 10.722], [3.995, 2.358, 6.71], [5.842, 6.102, 6.748], [2.51, 2.918, 6.318], [4.596, 0.791, 9.092], [3.72, 0.757, 10.554], [0.59, 2.769, 8.064], [10.373, 3.712, 5.767], [1.146, 1.815, 11.793], [10.183, 8.895, 5.418], [2.49, 5.765, 14.036], [5.548, 2.888, 13.538], [10.021, 3.412, 17.794], [9.914, 4.536, 21.76], [4.706, 5.931, 19.889], [6.609, 6.408, 15.793], [1.091, 2.764, 19.641], [1.165, 0.401, 22.053], [6.414, 8.309, 23.15], [2.91, 3.062, 23.152], [6.414, 9.783, 21.76], [9.92, 6.12, 18.174], [10.2, 7.541, 19.508], [6.413, 1.81, 21.567], [2.816, 0.612, 18.015], [4.7, 0.679, 19.788], [4.662, 1.766, 23.525], [1.164, 1.771, 23.525], [1.523, 10.39, 15.284], [6.507, 7.208, 19.518], [9.914, 3.064, 23.152], [2.915, 9.786, 21.766], [8.511, 10.146, 18.24], [6.411, 3.061, 23.152], [1.099, 8.024, 16.097], [1.164, 7.019, 23.526], [9.917, 8.314, 23.154], [4.775, 4.561, 18.166], [2.914, 1.813, 21.567], [6.609, 3.52, 18.141], [4.664, 0.399, 22.052], [4.661, 5.647, 22.045], [6.946, 0.621, 15.488], [6.417, 7.059, 21.563], [9.641, 6.369, 14.068], [8.16, 1.766, 23.523], [3.05, 7.357, 19.345], [4.755, 3.192, 19.718], [3.065, 2.103, 19.401], [8.165, 7.016, 23.519], [1.163, 5.652, 22.049], [6.511, 1.952, 19.48], [1.16, 4.213, 23.578], [3.13, 8.636, 17.48], [1.311, 6.052, 19.878], [0.992, 5.272, 16.036], [4.662, 4.207, 23.573], [8.341, 4.583, 18.294], [8.408, 5.168, 16.339], [9.92, 1.815, 21.568], [2.914, 8.311, 23.152], [3.159, 6.012, 17.84], [7.796, 7.884, 16.004], [4.578, 5.02, 12.459], [4.944, 8.497, 19.196], [8.162, 4.208, 23.574], [7.885, 0.481, 19.969], [9.916, 9.786, 21.765], [4.886, 7.264, 15.411], [1.418, 8.62, 19.417], [6.413, 4.533, 21.76], [1.344, 9.657, 17.2], [5.216, 4.383, 15.989], [4.665, 7.014, 23.518], [2.912, 7.063, 21.565], [9.924, 7.065, 21.566], [3.066, 3.446, 17.901], [8.162, 5.648, 22.047], [10.187, 0.804, 18.612], [2.911, 4.535, 21.763], [8.164, 0.397, 22.052], [4.666, 9.456, 23.577], [8.162, 9.458, 23.578], [1.166, 9.461, 23.582], [4.577, 10.051, 17.899], [8.593, 0.186, 16.319], [5.712, 8.494, 13.369], [2.782, 6.845, 15.813], [0.96, 4.496, 11.918], [2.748, 8.379, 9.798], [10.013, 8.823, 17.805], [6.334, 6.109, 17.819], [7.998, 5.75, 19.939], [1.276, 4.693, 18.054], [9.021, 4.263, 14.553], [8.392, 8.339, 12.757], [8.139, 8.368, 19.339], [1.458, 4.818, 14.608], [9.76, 7.053, 16.197], [4.836, 8.75, 14.748], [3.885, 6.907, 12.709], [0.593, 3.493, 14.121], [5.206, 9.97, 15.852], [9.27, 2.863, 12.505]]}, "structure_after_r2SCAN": {"cell_angstrom": [10.5, 10.5, 29.0], "elements": "Si Si Si O O Si O Si O O O O O Si O Si O Si O O O Si O O Si O O O O O Si Si Si O Si Si O Si O O O O Si O Si O O O O O Si Si O O O Si Si O O O Si O O Si O O O O O O O O O O Hf O Hf Hf Hf O O Hf O O O O O O Hf Hf O Hf Hf O O Hf Hf O O Hf Hf Hf O O O Hf O Hf O Hf Hf O O O O O Hf O O Hf O O O O O O O O O O Hf O O O O O Hf O O Hf O O O Hf O O Lu O Lu O O O Lu Lu O O Be Lu Be Lu O O O", "tags": "0111111110000101010111011111001000110011111001111100000000010000100101112111222211211221122121221212212121112212111211221111212112112221212222211111111111111111111", "positions_angstrom": [[6.223, 4.49, 6.787], [6.217, 4.206, 9.911], [8.556, 2.667, 10.972], [2.384, 6.633, 11.122], [6.804, 0.163, 17.649], [9.996, 7.418, 12.879], [0.83, 5.155, 9.482], [2.063, 9.254, 13.897], [0.733, 8.441, 13.307], [4.187, 0.811, 6.136], [7.568, 8.087, 6.238], [6.368, 3.982, 8.314], [7.666, 4.291, 6.039], [10.485, 1.832, 18.736], [9.73, 7.758, 7.719], [4.84, 3.276, 12.255], [4.166, 2.169, 8.33], [6.43, 3.436, 14.624], [9.373, 4.705, 7.973], [6.866, 9.577, 11.078], [3.514, 2.372, 12.521], [0.603, 2.928, 12.359], [4.89, 8.663, 6.591], [9.012, 2.342, 19.322], [7.192, 9.06, 12.607], [5.773, 5.732, 10.12], [4.693, 7.981, 10.833], [7.588, 2.384, 15.167], [3.679, 10.112, 8.43], [10.27, 10.38, 7.446], [7.37, 10.39, 9.771], [9.988, 9.17, 8.46], [6.169, 7.696, 7.047], [6.127, 0.39, 8.612], [5.215, 7.147, 9.54], [1.061, 5.734, 10.978], [9.416, 6.224, 5.689], [9.2, 7.764, 6.184], [9.87, 3.0, 10.141], [10.33, 6.668, 11.474], [7.424, -0.145, 13.553], [3.392, 8.284, 14.103], [2.831, 1.091, 11.823], [8.571, 9.499, 9.137], [10.389, 3.931, 8.986], [3.89, 7.08, 8.626], [7.917, 1.303, 10.438], [7.595, 3.937, 10.764], [2.595, 10.221, 12.647], [7.271, 4.75, 14.1], [9.216, 4.729, 6.343], [3.746, 9.859, 6.81], [6.428, 7.874, 8.67], [5.076, 3.48, 6.181], [2.205, 9.547, 6.269], [0.645, 10.102, 6.113], [0.906, 2.618, 6.444], [0.977, 9.071, 9.08], [0.717, 1.18, 5.641], [5.245, 3.108, 10.659], [3.995, 2.358, 6.71], [5.842, 6.102, 6.748], [2.51, 2.918, 6.318], [4.596, 0.791, 9.092], [3.834, 0.695, 10.57], [0.59, 2.769, 8.064], [10.373, 3.712, 5.767], [1.297, 1.666, 11.625], [10.183, 8.895, 5.418], [2.693, 5.541, 13.853], [5.842, 2.594, 13.371], [10.404, 2.93, 17.479], [10.321, 3.987, 21.574], [5.076, 5.427, 19.728], [6.911, 6.115, 15.712], [1.447, 2.239, 19.373], [1.572, -0.148, 21.866], [6.821, 7.76, 22.963], [3.317, 2.514, 22.966], [6.821, 9.234, 21.574], [10.308, 5.629, 18.053], [10.588, 7.054, 19.381], [6.82, 1.262, 21.381], [3.179, 0.17, 17.886], [5.087, 0.181, 19.622], [5.069, 1.217, 23.339], [1.57, 1.222, 23.339], [1.799, 10.121, 15.249], [6.894, 6.721, 19.352], [10.32, 2.516, 22.966], [3.322, 9.237, 21.58], [8.816, 9.574, 17.993], [6.817, 2.512, 22.965], [1.41, 7.714, 15.924], [1.571, 6.47, 23.339], [10.324, 7.765, 22.968], [5.152, 4.094, 18.005], [3.321, 1.264, 21.38], [6.992, 3.046, 17.963], [5.07, -0.15, 21.865], [5.068, 5.098, 21.859], [7.23, 0.356, 15.412], [6.824, 6.51, 21.377], [9.802, 6.215, 13.996], [8.566, 1.217, 23.337], [3.43, 6.871, 19.184], [5.164, 2.696, 19.551], [3.46, 1.645, 19.238], [8.571, 6.467, 23.332], [1.57, 5.103, 21.863], [6.919, 1.456, 19.293], [1.566, 3.664, 23.392], [3.436, 8.211, 17.37], [1.722, 5.532, 19.704], [1.278, 4.944, 15.87], [5.069, 3.658, 23.387], [8.729, 4.092, 18.103], [8.707, 4.852, 16.229], [10.326, 1.266, 21.382], [3.321, 7.762, 22.966], [3.523, 5.568, 17.651], [8.062, 7.579, 16.271], [4.869, 4.809, 12.557], [5.335, 7.996, 19.014], [8.569, 3.66, 23.388], [8.298, -0.051, 19.745], [10.323, 9.237, 21.579], [5.2, 6.981, 15.313], [1.794, 8.132, 19.352], [6.82, 3.984, 21.574], [1.657, 9.31, 17.098], [5.532, 4.036, 15.84], [5.072, 6.465, 23.332], [3.319, 6.514, 21.379], [10.331, 6.516, 21.38], [3.455, 2.984, 17.738], [8.569, 5.099, 21.861], [10.581, 0.276, 18.254], [3.317, 3.986, 21.577], [8.57, -0.152, 21.866], [5.073, 8.907, 23.39], [8.569, 8.909, 23.391], [1.573, 8.912, 23.396], [4.915, 9.575, 17.746], [8.893, -0.212, 16.122], [5.963, 8.226, 13.262], [3.092, 6.518, 15.674], [1.071, 4.348, 11.802], [2.755, 8.364, 9.791], [10.387, 8.336, 17.703], [6.629, 5.646, 17.674], [8.357, 5.2, 19.758], [1.66, 4.232, 17.839], [9.309, 3.994, 14.441], [8.601, 8.211, 12.643], [8.54, 7.84, 19.248], [1.723, 4.539, 14.428], [10.098, 6.698, 16.137], [5.119, 8.463, 14.628], [4.102, 6.707, 12.562], [0.844, 3.236, 13.948], [5.486, 9.65, 15.715], [9.384, 2.723, 12.443]]}, "run_times": ["melt and quench of 2 cells with the learned potential PET-MAD, 64 runs (163 atoms): 2,660 to 5,688 s each on 4 vCPUs (AMD EPYC, Intel Xeon).", "r²SCAN relaxation, 128 runs (163 atoms): 134 to 571 s each on 16 vCPUs (AMD EPYC, Intel Xeon).", "HSE06 single point, 4 runs (163 atoms): 427 to 854 s each on 16 vCPUs (AMD EPYC, Intel Xeon)."]}